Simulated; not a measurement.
{"material": "amorphous SrTiO₃", "defect": "H in place of O", "method": "These results are calculated by density functional theory, in the hybrid HSE06 unless a key names another functional. The film is modelled by 6 periodic cells, with no surface, which were chosen from 8 for a low energy and a wide gap. First the learned potential PET-MAD-S 1.6 quenched them from the melt at about 60 K/ps, with springs to keep hot anions from pairing. r²SCAN then aged each by keeping whichever of over 100 local disturbances lowered it, and r²SCAN+rVV10 relaxed it to zero stress. Plain r²SCAN then relaxed its atoms once more. Each site is a random O atom of a cell. The film only relaxes about the defect, and isn't melted or annealed with it, so an impurity that was there during growth may be bonded otherwise. Our plane-wave PAW DFT code relaxed each charge at fixed volume and spin, first in r²SCAN (500 eV) from distorted starts and from the neighbouring charges' structures, and then in HSE06 (450 eV) from the best of those, at Γ. Spin–orbit coupling and zero-point motion are left out. Charged cells have Kumagai and Oba's correction, and vertical levels that of Gake et al., both in our own code, with the film's dielectric constants from perturbation theory in r²SCAN, at Γ in one to three of its cells.", "known_error": "In our tests, mostly on vacancies, H and main-group guests in oxides and nitrides, a site's thermodynamic level in HSE06 moved by 0.05 eV in VASP at the same structures (root mean square), by 0.2 in a cell four times as large, and by 0.2 with 60% more starts, which moved a mean of six sites by 0.1. Most hardly moved, and a few by 1 eV or more. Those starts moved HSE06's vertical levels by 0.4 eV, and formation energies in both HSE06 and r²SCAN by 0.2, apart from two sites in Si₃N₄. Where we compared them, HSE06's gaps of such cells lay from about 1.5 eV under measured ones (SiO₂ and AlN) to about 1 over (Nb₂O₅), so whether a level near an edge is in a real film's gap isn't settled.", "check_against_measurements": "In HSE06, eleven vertical levels in amorphous oxides were 0.9 eV from measured absorption, photoemission and detrapping energies (root mean square), which misses our bar of 0.6, though an absorption also has the attraction that these leave out. The error in a change was 1.2 eV, against 2.1 for predicting none. HSE06's thermodynamic levels in two silicate glasses failed against redox potentials in melts: under 80% of pairs were in order, and changes were worse than predicting none. A melt compensates each charge and these cells don't, and the errors follow the defect's charge, by about 1 eV for each unit.", "definitions": "A level is the Fermi level at which two relaxed charges are equal in energy, whatever barrier lies between them. A vertical level keeps the atoms of its first charge, and has no attraction between electron and hole. Each method's edges are its own highest filled and lowest empty levels of the same cell with nothing added. They can be tail states, and they and the film's own traps can lie on the miscoordinated atoms that a fast quench leaves. U is the level at which a charge gains an electron less that at which it loses one. It is given only at sites where every carrier is on or beside the defect, so its mean needn't be the difference of the mean levels. A carrier counts as spread if under about half of it lies in a sphere of 15 atoms' volume. So small a cell can't hold a shallow, hydrogen-like state. A state with no unpaired electron is spin-restricted. Each method has its own state of each charge, which is the lowest that it found, except that one with a spread carrier has to be 0.7 eV lower to count, and one with a carrier trapped elsewhere 0.5 eV. Charges that weren't tried can be lower, as the film itself can trap further carriers. A bond is any contact within 0.45 Å of the covalent radii's sum that no third atom bridges at over 80°. Formation energies have the Fermi level at the method's own valence edge, and exchange atoms with H₂ molecules and O₂ molecules. They leave out what the glass itself gained, where undoing the defect shows a gain.", "charges_tried": ["+1", "0", "−1"], "sites": 6, "levels": [{"charges": "+1/0", "above_valence_edge_in_hse06_ev": {"mean": 3.92, "standard_deviation": 0.15, "sites": 6}, "below_conduction_edge_in_hse06_ev": {"mean": 0.89, "standard_deviation": 0.26, "sites": 6}, "above_valence_edge_by_site_in_hse06_ev": [4.02, 3.95, 3.95, 3.7, 3.76, 4.1], "above_valence_edge_in_r2scan_ev": {"mean": 3.28, "standard_deviation": 0.16, "sites": 6}, "notes_on_hse06": ["At all 6 sites the spin changes on the atoms beside the H, and hardly on the H itself."]}, {"charges": "0/−1", "above_valence_edge_in_hse06_ev": {"mean": 4.09, "standard_deviation": 0.22, "sites": 6}, "below_conduction_edge_in_hse06_ev": {"mean": 0.72, "standard_deviation": 0.08, "sites": 6}, "above_valence_edge_by_site_in_hse06_ev": [4.08, 4.41, 3.8, 4.08, 4.23, 3.93], "above_valence_edge_where_all_carriers_are_on_or_beside_the_defect_in_hse06_ev": {"mean": 4.41, "sites": 1}, "above_valence_edge_in_r2scan_ev": {"mean": 3.57, "standard_deviation": 0.2, "sites": 6}, "notes_on_hse06": ["At 5 of the 6 sites a carrier lies mainly on the film's atoms beyond the defect's first neighbours at charge −1, in a trap that the film has anyway or that the defect made.", "At 1 of the 6 sites the spin changes on the atoms beside the H, and hardly on the H itself."]}, {"charges": "+1/−1", "above_valence_edge_in_hse06_ev": {"mean": 4.0, "standard_deviation": 0.11, "sites": 6}, "below_conduction_edge_in_hse06_ev": {"mean": 0.8, "standard_deviation": 0.12, "sites": 6}, "above_valence_edge_by_site_in_hse06_ev": [4.05, 4.18, 3.88, 3.89, 4.0, 4.01], "above_valence_edge_where_all_carriers_are_on_or_beside_the_defect_in_hse06_ev": {"mean": 4.18, "sites": 1}, "above_valence_edge_in_r2scan_ev": {"mean": 3.43, "standard_deviation": 0.15, "sites": 6}, "notes_on_hse06": ["At 5 of the 6 sites a carrier lies mainly on the film's atoms beyond the defect's first neighbours at charge −1, in a trap that the film has anyway or that the defect made."]}], "vertical_levels": [{"from_charge": "+1", "to_charge": "0", "above_valence_edge_in_hse06_ev": {"mean": 4.81, "standard_deviation": 0.02, "sites": 2}, "below_conduction_edge_in_hse06_ev": {"mean": 0.07, "standard_deviation": 0.14, "sites": 2}, "above_valence_edge_by_site_in_hse06_ev": [null, null, null, 4.82, 4.8, null], "notes_on_hse06": ["At 4 of the 6 sites there is no value, as a carrier lay away from the defect, the orbital nearest the gap wasn't the defect's, the changed state wasn't found on it, or a calculation failed. The mean leaves such sites out.", "At 1 of the 6 sites it lies within the conduction band."]}, {"from_charge": "0", "to_charge": "+1", "above_valence_edge_in_hse06_ev": {"mean": 2.58, "standard_deviation": 0.24, "sites": 6}, "below_conduction_edge_in_hse06_ev": {"mean": 2.22, "standard_deviation": 0.24, "sites": 6}, "above_valence_edge_by_site_in_hse06_ev": [2.77, 2.76, 2.78, 2.48, 2.52, 2.18]}, {"from_charge": "−1", "to_charge": "0", "above_valence_edge_in_hse06_ev": {"mean": 3.17, "sites": 1}, "below_conduction_edge_in_hse06_ev": {"mean": 1.84, "sites": 1}, "above_valence_edge_by_site_in_hse06_ev": [null, 3.17, null, null, null, null], "notes_on_hse06": ["At 5 of the 6 sites there is no value, as a carrier lay away from the defect, the orbital nearest the gap wasn't the defect's, the changed state wasn't found on it, or a calculation failed. The mean leaves such sites out."]}], "u_by_charge_in_hse06_ev": {"0": {"mean": 0.46, "sites": 1}}, "states_in_hse06": [{"charge": "+1", "sites_where_it_is_the_lowest_of_the_charges_tried_somewhere_in_the_gap": 6, "sites_by_unpaired_electrons": {"0": 6}, "bonds_of_the_added_H": {"Ti": {"mean_number": 1.3, "mean_length_angstrom": 1.9}, "Sr": {"mean_number": 1.3, "mean_length_angstrom": 2.57}}, "formation_energy_in_hse06_ev": {"mean": 0.72, "standard_deviation": 0.48, "sites": 6}, "formation_energy_in_r2scan_ev": {"mean": 1.66, "standard_deviation": 0.44, "sites": 6}}, {"charge": "0", "sites_by_where_its_carriers_lie": {"on or beside the defect": 6}, "sites_where_it_is_the_lowest_of_the_charges_tried_somewhere_in_the_gap": 4, "sites_by_unpaired_electrons": {"1": 6}, "sites_by_element_with_most_spin": {"Ti": 6}, "spin_on_the_added_H_where_the_state_has_unpaired_electrons": {"mean": 0.06, "standard_deviation": 0.01, "sites": 6}, "bonds_of_the_added_H": {"Ti": {"mean_number": 1.5, "mean_length_angstrom": 1.95}, "Sr": {"mean_number": 1.5, "mean_length_angstrom": 2.51}}, "formation_energy_in_hse06_ev": {"mean": 4.64, "standard_deviation": 0.44, "sites": 6}, "formation_energy_in_r2scan_ev": {"mean": 4.94, "standard_deviation": 0.5, "sites": 6}}, {"charge": "−1", "sites_by_where_its_carriers_lie": {"some trapped elsewhere in the film": 5, "on or beside the defect": 1}, "sites_where_it_is_the_lowest_of_the_charges_tried_somewhere_in_the_gap": 6, "sites_by_unpaired_electrons": {"2": 6}, "sites_by_element_with_most_spin": {"Ti": 6}, "the_guests_spin_and_bonds_are_of": "the 1 of these sites with no carrier elsewhere", "spin_on_the_added_H_where_the_state_has_unpaired_electrons": {"mean": 0.1, "sites": 1}, "bonds_of_the_added_H": {"Ti": {"mean_number": 2.0, "mean_length_angstrom": 2.09}, "Sr": {"mean_number": 2.0, "mean_length_angstrom": 2.66}}, "formation_energy_in_hse06_ev": {"mean": 8.73, "standard_deviation": 0.63, "sites": 6}, "formation_energy_in_r2scan_ev": {"mean": 8.51, "standard_deviation": 0.63, "sites": 6}}], "film": {"cells": 6, "atoms_in_a_cell": {"O": 63, "Sr": 21, "Ti": 21}, "atoms_of_all_its_cells_by_number_of_bonds_in_r2scan": {"O": {"2": 2, "3": 56, "4": 251, "5": 65, "6": 4}, "Sr": {"4": 1, "5": 1, "6": 40, "7": 49, "8": 28, "9": 6, "11": 1}, "Ti": {"4": 16, "5": 76, "6": 34}}, "density_in_r2scan_rvv10_g_per_cm3": 4.22, "static_dielectric_constant_in_r2scan": 15.33, "electronic_dielectric_constant_in_r2scan": 3.77, "gap_in_hse06_ev": 4.81, "gap_in_r2scan_ev": 3.46, "cells_found_to_trap_one_hole_stably_with_nothing_added_in_hse06": "6 of 6", "level_of_that_hole_above_valence_edge_in_hse06_ev": {"mean": 0.97, "standard_deviation": 0.1, "sites": 6}, "cells_found_to_trap_one_electron_stably_with_nothing_added_in_hse06": "6 of 6", "level_of_that_electron_above_valence_edge_in_hse06_ev": {"mean": 4.03, "standard_deviation": 0.15, "sites": 6}}, "run_times": ["a batch of r²SCAN relaxations in our DFT code, 78 runs (105 atoms): 13 to 1,312 s each on 16 vCPUs (AMD EPYC, Intel Xeon).", "a batch of HSE06 relaxations in our DFT code, 37 runs (2 to 105 atoms): 13 to 2,023 s each on 16 vCPUs (AMD EPYC, Intel Xeon).", "a batch of HSE06 single points in our DFT code, 6 runs (105 atoms): 41 to 214 s each on 16 vCPUs (AMD EPYC)."]}